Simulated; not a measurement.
{"material": "amorphous SiO₂/largely crystalline HfO₂ with an oxide layer of 50% Ga and 50% In, at 10.9×10¹⁴ cations/cm²", "family": "thinner and thicker dipole layers between amorphous silica and largely crystalline hafnia", "design": {"dopant": "In", "codopant": "Ga", "share": 50, "cations": 12}, "added_cations_1e14_per_cm2": {"Ga": 5.44, "In": 5.44}, "method": "Learned potentials made this structure. NEP89 quenched the two films, and PET-MAD relaxed them, and then, with every mass set to 25 u, melted the middle of the stack at 5000 K, held it at 3200 K for 4.5 ps, cooled it to 1400 K in 9 ps and then to 100 K, and relaxed it. r²SCAN at 500 eV (PAW, Γ point, dipole correction) then relaxed it for up to 12 steps, towards 0.12 eV/Å. Atoms tagged 0 stayed where the potentials put them, and those tagged 2 moved as one body. The undoped stacks' and crystalline oxides' values were calculated beforehand in the DFT code, with the same PAW files. A threshold shift is the vacuum step of a blank, which is the same stack with a layer of HfO₂, less this stack's. The blank's layer has as many cations as this one. What HSE06 adds to the blank is taken from a blank with eight. No cell was tested for whether bonds still join the silica to the hafnia.", "check_against_measurements": "At this dose the method failed its check. With La, Al and Y, mean shifts from the blank were 0.37 V off, where predicting no shift gives 0.29, though the three came out in the measured order. From the stack with no layer, which wasn't the check's zero, they were 0.20 V off. The measured values were interpolated or scaled from other doses, and the other elements and quantities are unchecked at this one. No measured shift was compared for Ga. No measured shift was compared for In.", "limits": "There is no silicon channel, gate metal or fixed charge, and the layer was put at the interface by hand. The potentials have no explicit long-range electrostatics. PET-MAD's energies favour large dipoles more than r²SCAN's do, so it probably exaggerates differences between layers. The slab's free faces can set its gap. The melt's height is fixed by an assumed volume for each oxide, which the added thickness mostly repeats.", "note": "This is one small glass. Its step scatters from glass to glass by 0.6 to 1.2 V, depending on the layer, so only the mean of many is a prediction. A state's shares are as the DFT code divides it among the atoms, and another division would give other shares.", "zero_of_the_shifts": "The blank only adds HfO₂ to HfO₂, which should shift nothing, yet its vacuum step lies 0.41 ± 0.05 V from that of the stack with no layer, for an unknown cause. So the zero of these shifts is unsure by about that much, and those from the blank were mostly more negative than the measured ones. This layer's mean shift is negative from the blank and positive from the stack with no layer, so the calculation doesn't show which way it moves a threshold.", "threshold_shift_of_all_cells_V": {"mean": -0.045, "standard_error": 0.074, "cells": 126, "mean_from_the_stack_with_no_layer": 0.359}, "r2SCAN": {"vacuum_step_hafnia_less_silica_eV": -0.8, "slab_gap_eV": 3.033, "highest_filled_state_shares": {"Si": 0.01, "O": 0.95, "Hf": 0.01, "In": 0.0, "Ga": 0.04}, "lowest_empty_state_shares": {"Si": 0.04, "O": 0.57, "Hf": 0.03, "In": 0.27, "Ga": 0.09}, "threshold_shift_V": -0.926, "largest_force_left_eV_per_angstrom": 0.098, "dopants": {"Ga": {"effective_coordination_number": 4.1, "oxygen_bond_angstrom": 1.86, "share_of_its_oxygens_on_Si": 0.38, "share_of_its_oxygens_on_Hf": 0.33}, "In": {"effective_coordination_number": 4.82, "oxygen_bond_angstrom": 2.134, "share_of_its_oxygens_on_Si": 0.33, "share_of_its_oxygens_on_Hf": 0.56}}, "Si_O_Si_bridges": 41, "oxygens_on_one_Si": 14, "O_O_bonds": 0}, "structure_from_the_learned_potentials": {"cell_angstrom": [10.5, 10.5, 30.0], "elements": "Si Si O O O O Si Si O Si Si Si O O Si O O O O O Si Si Si O Si Si O O Si Si O Si O O O O O Si Si O O O O O O O O O O O Si O Si O O O Si O O O Si O O O O O O O O Si Si O O O O O O O O Hf Hf O Hf Hf O O Hf O O Hf Hf O O O Hf O O O O O O O Hf O O Hf Hf Hf Hf O O Hf Hf O O O Hf Hf O O O O O O Hf O O Hf Hf O O O O Hf O O Hf O O O Hf O Hf O In O O In O O O O O O O O In O In O O Ga O Ga Ga O Ga Ga O O Ga In O In", "tags": "010100010111011111010101011000001110111100011011101101011010000110011010122222112222222112211212121211111112222112212221112122121212211111221111111111111111111111111111111111", "positions_angstrom": [[0.085, 1.847, 6.359], [1.1, 8.2, 9.413], [5.733, 1.923, 9.021], [1.481, 1.678, 10.883], [9.48, 2.924, 5.728], [9.494, 8.159, 6.299], [8.336, 3.964, 6.354], [2.106, 8.773, 12.255], [6.788, 7.422, 6.069], [2.7, 2.769, 11.116], [6.94, 1.685, 10.046], [6.463, 9.259, 13.545], [6.843, 3.628, 5.78], [0.928, 8.243, 13.218], [4.748, 7.428, 11.454], [1.926, 4.126, 11.606], [5.194, 5.869, 11.647], [8.765, 8.973, 10.386], [8.656, 5.58, 6.25], [9.522, 0.74, 11.551], [0.212, 9.227, 6.65], [10.476, 2.034, 11.368], [4.4, 2.756, 8.626], [0.109, 2.798, 12.845], [8.275, 7.118, 6.731], [8.823, 7.45, 9.804], [1.554, 9.047, 10.74], [4.267, 8.167, 5.288], [3.259, 9.254, 6.038], [3.869, 7.798, 8.406], [1.657, 8.867, 5.926], [5.261, 3.991, 6.041], [7.49, 9.579, 17.65], [8.13, 6.518, 10.914], [2.763, 9.996, 13.145], [4.216, 2.88, 5.416], [5.751, 8.39, 12.345], [6.738, 0.518, 17.72], [5.687, 5.235, 13.102], [3.497, 3.293, 9.817], [1.594, 2.156, 5.81], [10.28, 0.24, 6.163], [2.362, 7.375, 8.834], [4.687, 7.853, 9.86], [2.687, 10.148, 16.875], [8.092, 7.309, 8.351], [8.291, 1.512, 9.17], [3.805, 2.046, 12.018], [7.025, 2.807, 11.19], [3.715, 9.208, 7.608], [8.572, 6.087, 12.438], [8.026, 9.684, 12.941], [5.203, 6.975, 5.967], [8.823, 7.284, 13.452], [8.313, 3.641, 7.935], [1.302, 2.41, 16.167], [8.327, 10.149, 11.362], [0.012, 2.103, 7.96], [10.416, 7.128, 9.715], [4.516, 6.73, 7.406], [3.172, 1.799, 6.087], [5.078, 5.465, 5.341], [3.427, 1.845, 7.698], [9.91, 5.199, 12.219], [9.901, 3.134, 10.287], [3.462, 0.288, 5.53], [4.916, 3.97, 7.653], [5.757, 0.295, 13.484], [6.911, 0.254, 10.861], [9.313, 2.744, 8.829], [0.71, 4.373, 12.669], [0.502, 9.185, 8.268], [5.568, 2.348, 20.764], [4.23, 4.257, 22.9], [1.754, 2.502, 24.657], [4.563, 6.007, 24.711], [9.813, 2.5, 24.712], [1.754, 6.004, 24.658], [5.272, 4.248, 19.152], [2.901, 6.105, 14.696], [3.12, 9.504, 23.184], [7.003, 9.505, 24.656], [5.708, 7.753, 24.286], [0.456, 4.249, 24.287], [4.23, 0.755, 22.901], [1.703, 7.754, 22.699], [0.456, 7.75, 24.286], [5.512, 9.421, 20.522], [10.31, 0.689, 19.029], [0.459, 0.75, 24.287], [8.371, 9.503, 23.184], [1.385, 5.018, 13.937], [0.137, 7.576, 18.644], [9.483, 0.751, 22.9], [1.782, 4.107, 17.2], [6.953, 7.75, 22.699], [3.672, 2.685, 17.38], [1.754, 9.502, 24.657], [2.747, 0.908, 19.27], [7.004, 6.006, 24.659], [6.241, 4.121, 16.24], [0.349, 2.529, 20.674], [6.741, 4.181, 20.603], [8.236, 2.535, 14.487], [2.909, 2.766, 21.048], [1.524, 7.715, 20.521], [1.438, 4.272, 20.607], [3.119, 6.006, 23.185], [5.706, 0.753, 24.287], [4.562, 9.503, 24.711], [7.001, 2.502, 24.656], [4.07, 2.551, 19.396], [9.237, 5.939, 19.313], [9.814, 6.001, 24.709], [1.703, 4.253, 22.701], [8.134, 7.658, 19.282], [8.37, 2.5, 23.186], [8.37, 6.001, 23.184], [4.56, 2.506, 24.713], [8.032, 9.6, 21.022], [2.754, 9.472, 21.043], [0.054, 0.006, 14.379], [9.48, 4.249, 22.901], [8.101, 4.228, 19.108], [3.12, 2.505, 23.184], [6.953, 0.752, 22.7], [0.214, 4.201, 18.718], [5.705, 4.254, 24.288], [9.36, 2.519, 19.177], [6.95, 4.255, 22.701], [8.083, 5.89, 21.053], [1.703, 0.755, 22.7], [9.481, 7.752, 22.897], [6.681, 7.779, 20.606], [1.151, 5.789, 16.457], [0.3, 9.319, 20.696], [6.662, 0.653, 20.656], [2.864, 5.988, 21.035], [4.232, 7.755, 22.898], [9.813, 9.501, 24.711], [1.282, 0.62, 20.597], [0.291, 5.988, 20.69], [4.241, 6.024, 19.382], [6.576, 1.328, 16.379], [10.061, 1.82, 15.161], [3.4, 4.702, 16.015], [8.128, 2.477, 21.029], [3.836, 9.571, 19.057], [8.666, 6.333, 17.157], [5.347, 3.687, 13.595], [7.316, 5.25, 13.061], [2.919, 7.815, 15.439], [2.966, 7.68, 19.054], [3.243, 7.59, 12.121], [2.758, 4.437, 18.993], [7.659, 1.217, 18.912], [6.784, 2.246, 13.104], [5.604, 7.307, 18.47], [7.025, 7.658, 16.892], [4.824, 6.097, 14.146], [5.559, 6.087, 20.869], [4.707, 3.432, 15.598], [10.242, 8.436, 15.768], [2.866, 1.35, 16.46], [9.737, 8.754, 13.968], [9.158, 2.546, 17.022], [10.372, 7.007, 16.84], [7.551, 2.932, 16.225], [5.318, 0.59, 18.6], [3.848, 1.819, 14.938], [3.952, 0.866, 13.356], [9.313, 9.375, 19.17], [6.614, 8.602, 14.988], [1.648, 9.336, 15.276]]}, "structure_after_r2SCAN": {"cell_angstrom": [10.5, 10.5, 30.0], "elements": "Si Si O O O O Si Si O Si Si Si O O Si O O O O O Si Si Si O Si Si O O Si Si O Si O O O O O Si Si O O O O O O O O O O O Si O Si O O O Si O O O Si O O O O O O O O Si Si O O O O O O O O Hf Hf O Hf Hf O O Hf O O Hf Hf O O O Hf O O O O O O O Hf O O Hf Hf Hf Hf O O Hf Hf O O O Hf Hf O O O O O O Hf O O Hf Hf O O O O Hf O O Hf O O O Hf O Hf O In O O In O O O O O O O O In O In O O Ga O Ga Ga O Ga Ga O O Ga In O In", "tags": "010100010111011111010101011000001110111100011011101101011010000110011010122222112222222112211212121211111112222112212221112122121212211111221111111111111111111111111111111111", "positions_angstrom": [[0.085, 1.847, 6.359], [1.086, 8.185, 9.396], [5.733, 1.923, 9.021], [1.465, 1.676, 10.861], [9.48, 2.924, 5.728], [9.494, 8.159, 6.299], [8.336, 3.964, 6.354], [2.022, 8.795, 12.222], [6.788, 7.422, 6.069], [2.667, 2.792, 11.058], [6.954, 1.705, 10.012], [6.353, 9.346, 13.449], [6.843, 3.628, 5.78], [0.837, 8.258, 13.177], [4.678, 7.47, 11.425], [1.858, 4.132, 11.531], [5.122, 5.92, 11.604], [8.739, 8.972, 10.376], [8.656, 5.58, 6.25], [9.508, 0.735, 11.501], [0.212, 9.227, 6.65], [10.461, 2.028, 11.347], [4.4, 2.756, 8.626], [0.086, 2.803, 12.818], [8.275, 7.118, 6.731], [8.808, 7.446, 9.803], [1.505, 9.061, 10.706], [4.267, 8.167, 5.288], [3.259, 9.254, 6.038], [3.869, 7.798, 8.406], [1.657, 8.867, 5.926], [5.261, 3.991, 6.041], [7.182, 9.783, 17.413], [8.089, 6.507, 10.882], [2.645, 10.044, 13.065], [4.216, 2.88, 5.416], [5.673, 8.464, 12.255], [6.417, 0.716, 17.461], [5.6, 5.331, 13.08], [3.467, 3.335, 9.773], [1.594, 2.156, 5.81], [10.28, 0.24, 6.163], [2.362, 7.375, 8.834], [4.66, 7.904, 9.846], [2.495, 10.298, 16.741], [8.092, 7.309, 8.351], [8.3, 1.499, 9.138], [3.804, 2.06, 11.921], [7.045, 2.846, 11.125], [3.715, 9.208, 7.608], [8.501, 6.091, 12.415], [7.941, 9.732, 12.886], [5.203, 6.975, 5.967], [8.761, 7.32, 13.383], [8.313, 3.641, 7.935], [1.064, 2.555, 15.988], [8.292, 10.174, 11.313], [0.012, 2.103, 7.96], [10.401, 7.119, 9.715], [4.516, 6.73, 7.406], [3.172, 1.799, 6.087], [5.078, 5.465, 5.341], [3.427, 1.845, 7.698], [9.831, 5.185, 12.224], [9.888, 3.142, 10.282], [3.462, 0.288, 5.53], [4.916, 3.97, 7.653], [5.631, 0.358, 13.38], [6.883, 0.273, 10.808], [9.313, 2.744, 8.829], [0.664, 4.387, 12.618], [0.502, 9.185, 8.268], [5.208, 2.52, 20.529], [3.834, 4.448, 22.631], [1.357, 2.692, 24.389], [4.166, 6.197, 24.443], [9.416, 2.69, 24.443], [1.357, 6.195, 24.389], [4.936, 4.432, 18.917], [2.826, 6.297, 14.528], [2.723, 9.694, 22.916], [6.606, 9.696, 24.387], [5.311, 7.943, 24.017], [0.06, 4.439, 24.018], [3.834, 0.945, 22.632], [1.306, 7.945, 22.43], [0.059, 7.941, 24.017], [5.142, 9.603, 20.249], [9.971, 0.862, 18.758], [0.062, 0.94, 24.018], [7.974, 9.693, 22.916], [1.379, 5.036, 13.855], [-0.188, 7.742, 18.443], [9.086, 0.942, 22.631], [1.489, 4.307, 16.943], [6.556, 7.941, 22.43], [3.459, 2.854, 17.151], [1.357, 9.692, 24.389], [2.394, 1.133, 19.007], [6.608, 6.196, 24.39], [6.04, 4.301, 16.09], [-0.01, 2.712, 20.413], [6.395, 4.358, 20.342], [8.051, 2.648, 14.287], [2.536, 2.956, 20.802], [1.15, 7.898, 20.256], [1.079, 4.461, 20.344], [2.722, 6.196, 22.916], [5.309, 0.943, 24.018], [4.165, 9.693, 24.442], [6.604, 2.692, 24.388], [3.728, 2.744, 19.187], [8.898, 6.099, 19.075], [9.417, 6.191, 24.44], [1.306, 4.444, 22.433], [7.773, 7.822, 18.987], [7.973, 2.69, 22.917], [7.973, 6.191, 22.915], [4.163, 2.697, 24.444], [7.663, 9.782, 20.738], [2.38, 9.674, 20.758], [-0.051, 0.107, 14.201], [9.084, 4.439, 22.632], [7.769, 4.4, 18.855], [2.723, 2.696, 22.916], [6.556, 0.943, 22.431], [-0.106, 4.401, 18.457], [5.308, 4.445, 24.019], [9.034, 2.699, 18.922], [6.554, 4.445, 22.433], [7.696, 6.09, 20.777], [1.306, 0.946, 22.431], [9.084, 7.942, 22.628], [6.304, 7.951, 20.33], [0.901, 6.0, 16.223], [-0.069, 9.509, 20.44], [6.303, 0.831, 20.381], [2.484, 6.163, 20.763], [3.835, 7.945, 22.629], [9.416, 9.691, 24.442], [0.925, 0.805, 20.332], [-0.082, 6.16, 20.466], [3.879, 6.198, 19.134], [6.292, 1.535, 16.116], [9.858, 1.911, 14.958], [3.217, 4.931, 15.915], [7.762, 2.664, 20.77], [3.482, 9.76, 18.78], [8.4, 6.453, 16.927], [5.155, 3.809, 13.516], [7.224, 5.293, 13.04], [2.825, 7.979, 15.336], [2.616, 7.857, 18.811], [3.169, 7.608, 12.115], [2.428, 4.589, 18.741], [7.313, 1.449, 18.646], [6.528, 2.335, 12.99], [5.26, 7.486, 18.259], [6.748, 7.781, 16.765], [4.775, 6.26, 14.095], [5.17, 6.284, 20.63], [4.482, 3.561, 15.548], [10.018, 8.638, 15.669], [2.608, 1.505, 16.299], [9.601, 8.851, 13.854], [8.931, 2.696, 16.79], [10.086, 7.146, 16.649], [7.345, 3.113, 15.992], [5.002, 0.766, 18.338], [3.617, 1.935, 14.788], [3.818, 0.903, 13.293], [8.959, 9.554, 18.908], [6.472, 8.688, 14.876], [1.466, 9.43, 15.19]]}, "run_times": ["melt and quench of 2 cells with the learned potential PET-MAD, 64 runs (174 atoms): 2,272 to 5,808 s each on 4 vCPUs (AMD EPYC, Intel Xeon).", "r²SCAN relaxation, 127 runs (174 atoms): 98 to 1,355 s each on 16 vCPUs (AMD EPYC, Intel Xeon).", "HSE06 single point, 4 runs (174 atoms): 565 to 763 s each on 16 vCPUs (AMD EPYC)."]}